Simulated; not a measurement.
{"formula": "Ni6GeAs", "space_group": "P4/mmm", "property": "plasma frequency and Fermi velocity", "method": {"name": "r²SCAN", "program": "The DFT code and BoltzTraP2 26.3.1", "known_error": "In our tests on 28 metals, its plasma frequencies missed the measured ones by 13% in the median and were mostly too high, most of all in the magnets Fe and FeSn, at 1.7 and 2.6 times the measured."}, "notes": ["BoltzTraP2 interpolated the bands from 1421 irreducible k-points. The sums over the Fermi surface are at 300 K, without spin–orbit coupling. The plasma frequency is Drude's, unscreened. All electrons are taken to have one mean free path λ, which isn't calculated. Correlations that make electrons heavier are left out."], "values": {"plasma_frequency_eV": 3.04, "rms_fermi_velocity_1e5_m_per_s": 2.65, "resistivity_times_mean_free_path_1e-16_ohm_m2": 15.8, "lowest_plasma_frequency_eV": 2.73, "highest_plasma_frequency_eV": 3.18, "resistivity_times_mean_free_path_along_best_axis_1e-16_ohm_m2": 14.2, "resistivity_times_mean_free_path_along_worst_axis_1e-16_ohm_m2": 20.4}, "structure": {"cell": {"a": 5.01, "c": 3.536}, "sites": [["Ni", "2e", 0, 0.5, 0.5], ["Ni", "4j", 0.2489, 0.2489, 0], ["Ge", "1b", 0, 0, 0.5], ["As", "1d", 0.5, 0.5, 0.5]], "relaxed_in": "r²SCAN", "starting_structure": "a calculated one from the Alexandria database"}, "ground_state": {"method": "r²SCAN", "program": "dft", "energy_above_hull_meV_per_atom": 34, "magnetic_order": "none"}, "notes_on_the_results": {"notes": ["The plasma frequency is 3.18 eV in the ab plane and 2.73 along c, with a root mean square of 3.04. On their own k-mesh, these sums have 0.56 states per eV and atom at the Fermi level.", "The resistivity times λ is 14.2 × 10⁻¹⁶ Ω m² in the ab plane and 20.4 along c, with a harmonic mean of 15.8."]}, "run_times": {"this_property": ["r²SCAN single point with band energies, 2 runs (8 atoms, 504 k-points): 15 s (bands at 90 k-points) and 25 s (bands at 231 k-points) on 4 vCPUs (AMD EPYC).", "r²SCAN single point with band energies, 6 runs (8 atoms, 504 k-points): from 9 s to 14 s (both of those: bands at 320 k-points) on 16 vCPUs, summing to 67 s.", "BoltzTraP2, band interpolation and Boltzmann transport, 4 runs (8 atoms, 6 bands): from 4 s (90 irreducible k-points) to 17 s (1,421 irreducible k-points) on 4 vCPUs (Intel Xeon), summing to 31 s.", "Together these used 23 vCPU-minutes."]}}